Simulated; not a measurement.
{"formula": "CoNi3Si2", "space_group": "Ibam", "property": "magnetic ground state among collinear orders", "method": {"name": "r²SCAN", "program": "dft", "known_error": "On metals of V to Ni other than oxides and halides in our tests, it told rightly whether a magnet has a net moment or is an antiferromagnet in 82 of 96, made strong magnets' net moments 14% too large on average, and gave moments to 13 of 22 that have no magnetic order. Its competing phases and elements may have used any of our builds. Put on one zero, their energies agreed within 0.13 meV per atom in nine of ten, but about one magnetic run in fifty ended in another state."}, "notes": ["r²SCAN puts the magnetic metals Cr, Fe and Co too low in energy beside many of their compounds, so one that has been made can seem unstable, most of all where that element is among its competing phases."], "values": {"magnetic_order": "none", "kind_of_order_is_decided_in_this_method": true, "net_moment_μB_per_formula_unit": 0.0}, "structure": {"cell": {"a": 4.819, "b": 11.595, "c": 4.828}, "sites": [["Co", "4a", 0, 0, 0.25], ["Ni", "4b", 0.5, 0, 0.25], ["Ni", "8j", 0.2376, 0.3196, 0], ["Si", "8j", 0.2387, 0.1279, 0]], "relaxed_in": "r²SCAN", "starting_structure": "a calculated one from the Alexandria database"}, "ground_state": {"method": "r²SCAN", "program": "dft", "energy_above_hull_meV_per_atom": 105}, "notes_on_the_results": {"notes": ["No lower state came from starting with parallel or opposed spins."]}}